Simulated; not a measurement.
{"formula": "MnFe3Rh4", "space_group": "P4/mmm", "property": "magnetic ground state among collinear orders", "method": {"name": "r²SCAN", "program": "dft", "known_error": "On metals of V to Ni other than oxides and halides in our tests, it told rightly whether a magnet has a net moment or is an antiferromagnet in 82 of 96, made strong magnets' net moments 14% too large on average, and gave moments to 13 of 22 that have no magnetic order. Its competing phases and elements may have used any of our builds. Put on one zero, their energies agreed within 0.13 meV per atom in nine of ten, but about one magnetic run in fifty ended in another state."}, "notes": ["The moments are spins alone, and a site's is that within a sphere whose radius is about 0.4 of its atom's shortest bond.", "A label such as Fe1 counts that element's sites, in the structure's order.", "Moments that are too large can reverse the polarisation's sign, as they do in iron.", "In our tests r²SCAN made most magnetic metals' net moments too large, a few by over half. A weak moment can be several times too large, and even a large one may not be real."], "caution": "Some of these results are doubtful; see the notes after them.", "structure": {"cell": {"a": 4.255, "c": 6.019}, "sites": [["Mn", "1a", 0, 0, 0], ["Fe", "1b", 0, 0, 0.5], ["Fe", "1c", 0.5, 0.5, 0], ["Fe", "1d", 0.5, 0.5, 0.5], ["Rh", "4i", 0, 0.5, 0.2546]], "relaxed_in": "r²SCAN", "starting_structure": "a calculated one from the Alexandria database"}, "values": {"magnetic_order": "ferromagnetic", "kind_of_order_is_decided_in_this_method": true, "net_moment_μB_per_formula_unit": 18.31, "magnetisation_T": 1.96, "site_moments_μB": {"Mn": 3.95, "Fe1": 3.5, "Fe2": 3.49, "Fe3": 3.48, "Rh": 1.07}, "spin_polarisation_at_fermi_level_percent": -50, "list_of_orders": [{"order": "parallel spins", "energy_meV_per_magnetic_atom": 0}, {"order": "Fe opposed to Mn (spins opposed in all of the Fe1–Mn pairs at 3.01 Å, all of the Fe2–Mn pairs at 3.01 Å and none of the Fe1–Fe3 pairs at 3.01 Å)", "energy_meV_per_magnetic_atom": 68}, {"order": "spins opposed in half of the Fe1–Mn pairs at 3.01 Å, none of the Fe2–Mn pairs at 3.01 Å and none of the Fe1–Fe3 pairs at 3.01 Å", "energy_meV_per_magnetic_atom": 102}]}, "ground_state": {"method": "r²SCAN", "program": "dft", "energy_above_hull_meV_per_atom": 0}, "notes_on_the_results": {"notes": ["By their coarse meshes of k-points, the list's energies can be several meV off.", "The polarisation is averaged over about 0.1 eV, and is negative since it favours the minority spin.", "This is the lowest state found from 23 collinear starts. The list's distances and energies, per Mn or Fe atom, are from rougher runs with fewer k-points, on the structure relaxed from parallel spins. With the two compared states relaxed and with the full k-points, the best other state lies 66 meV per Mn or Fe atom higher. The list leaves out further states, from +103 up.", "The ground state leaves out spin–orbit coupling, which is strong on Rh, and can change or remove the moments, and with them the order and any gap."]}}